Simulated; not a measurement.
{"property": "adsorption energy", "adsorbate": "Si2Cl6", "adsorbate_name": "hexachlorodisilane", "adsorbate_formula": "Cl6Si2", "surface": "bare monoclinic ZrO₂(-111)", "series": ["Adsorption of Si2Cl6 on bare oxides, changing the oxide", "Adsorption of Si2Cl6 on monoclinic ZrO₂(-111), changing how the surface is ended"], "definition": "The energy of the slab with one adsorbate, less those of the relaxed clean slab and the free adsorbate, so that a negative one means binding. It has no zero-point, thermal or spin–orbit term.", "method": "Plane-wave PAW DFT, with a dipole correction and Gaussian smearing of 0.01 eV, extrapolated to none. r²SCAN+rVV10 relaxed the slabs at a cutoff of 570 eV with the Γ point. rev-vdW-DF2, RPBE-D3, HSE06-D3 and ωB97M-V are self-consistent single points on those structures, at 510 eV (570 for ωB97M-V). D3 is the dftd3 library's, with zero damping for RPBE and Becke–Johnson damping for HSE06. The free adsorbate is in a box, at Γ. The DFT code's cutoffs are the middle of a smooth edge, and its single points have its search for lower electronic states. The slab's runs have no spin, and that with the adsorbate was tested for a magnetic state.", "slab": "The slab was cut from the bulk crystal, with 3 trilayers, of which the lowest is held. Its back is bare and relaxed. Its cell has 72 O and 36 Zr, and one adsorbate on one side, which is 0.75 per nm².", "search": "The learned potential PET-MAD with D3 and another learned potential proposed poses from 240 starts and 48 further moves. DFT took a few steps in 17 trials, and went on to relax 6. The search was for the whole molecule, and didn't look for its reactions, whose products may lie much lower. Whichever whole structure was lowest was relaxed further, with a tolerance of 0.005 eV/Å. DFT also started from the structure that was found for it on the like face of HfO2. Starts were put in contact, so a barrier may lie between the gas and a structure here.", "known_errors": "Against 25 measured energies of small molecules on bare MgO, TiO₂ and ZnO, r²SCAN+rVV10 passed our check. It missed them by 0.12 eV on average (20% of their mean), always binding too strongly, and changes between like cases by 0.08 eV (23%). The other methods' errors in the energies were 9% in rev-vdW-DF2, 17% in RPBE-D3, 24% in HSE06-D3 and 19% in ωB97M-V. None of those adsorbates had Cl or Si, so this case counts as unchecked. In 76 adsorptions of molecules on silicon and, less often, its oxide and nitride, mostly weak ones, the mean differences from our values corrected to CCSD(T) were 8% (0.05 eV) for r²SCAN+rVV10, 10% for rev-vdW-DF2, 12% for ωB97M-V, 15% for RPBE-D3 and 17% for HSE06-D3. In 70 random cases, two searches that were at least as thorough as this one differed by over 0.05 eV in five (by up to 1.2 eV, or about 50%), and in a sixth only one of them found a minimum with the molecule whole. So a lower structure is missed in a few per cent or more. In 25 cases, 1.3 to 2 times the area moved the energy by 0.02 eV on average (1%), and 0.19 at most. In 27 cases on nine crystalline faces, a slab half as thick again moved it by 0.01 eV on average (1%) and 0.08 at most, but on rutile TiO₂(110) the thickness moved it by up to 0.3 eV (12%).", "adsorption_energy_eV": {"r²SCAN+rVV10": -2.45, "rev-vdW-DF2": -2.04, "RPBE-D3": -1.7, "HSE06-D3": -2.86, "ωB97M-V": -2.72}, "agreement": "The 5 functionals agree on the sign. They span 1.16 eV, or 47% of r²SCAN+rVV10's value.", "lower_product_from_another_start": {"about": "So in r²SCAN+rVV10 the whole adsorbate is at best metastable. The barrier to this wasn't calculated and may be high, and other products may lie lower.", "binding": "It is split into Cl4Si2 (bonded to the surface's O and Zr) and 2 × Cl (bonded to the surface's Zr). Within the adsorbate 2 Si–Cl bonds opened.", "energy_from_the_same_zero_eV": {"r²SCAN+rVV10": -4.25, "rev-vdW-DF2": -3.62, "RPBE-D3": -3.22, "HSE06-D3": -4.65, "ωB97M-V": -4.54}}, "log10_of_the_desorption_rate_per_s": {"about": "Only an estimate, which takes the binding energy for the barrier. Its prefactor of 1e16 per second is assumed, and could be off by two or three powers of ten. Each 0.1 eV of error in the energy is about another, and r²SCAN+rVV10 mostly binds too strongly, so the true rate is probably higher, and may lie outside the range. A reaction may come first.", "150 °C": {"r²SCAN+rVV10": -13, "range_over_the_functionals": [-18, -4]}, "300 °C": {"r²SCAN+rVV10": -6, "range_over_the_functionals": [-9, 1]}}, "in_r²SCAN+rVV10": {"geometry": {"about": "A bond here is a distance within 0.4 Å of the sum of two covalent radii, or 0.3 Å with H.", "binding": "1 of its Si is bonded to 1 O of the surface; 3 of its Cl are each bonded to 1 Zr of the surface.", "bonds_to_the_surface": {"adsorbate Si (which had bonds to 3 Cl and 1 Si) to surface O (which had bonds to 2 Zr)": {"ang": [1.64], "bond_index_ICOBI": [0.78]}, "adsorbate Cl (which had bonds to 1 Si) to surface Zr (which had bonds to 6 O)": {"ang": [2.73, 2.86, 2.94], "bond_index_ICOBI": [0.36, 0.25, 0.23]}}, "height_of_its_lowest_Cl_over_the_outermost_O_ang": 1.29, "its_most_changed_bonds_free_and_adsorbed_ang": {"Si–Cl": [[2.034, 2.377], [2.034, 2.257], [2.033, 2.148], [2.034, 2.049]], "Si–Si": [[2.327, 2.373]]}, "largest_move_in_the_slab_but_for_H_ang": {"O": 0.41}, "shortest_distance_to_its_periodic_images_ang": 7.16}, "parts_of_the_energy_eV": {"straining_the_slab": 1.66, "straining_the_adsorbate": 3.4, "joining_the_two_in_those_shapes": -7.51}, "rVV10's_term_within_the_whole_eV": -0.81, "bader_charges_e": {"net_on_the_adsorbate's_atoms": 0.04, "at_its_closest_bonds_before_and_after": {"adsorbate Si (which had bonds to 3 Cl and 1 Si)": [2.27, 2.51], "surface O (which had bonds to 2 Zr)": [-1.21, -1.54], "adsorbate Cl (which had bonds to 1 Si)": [-0.76, -0.71], "surface Zr (which had bonds to 6 O)": [2.65, 2.66]}}, "dipole_of_the_free_adsorbate_debye": 0.0, "shift_of_the_vacuum_level_on_adsorption_eV": 0.64, "other_relaxed_structures": [{"binding": "1 of its Si is bonded to 1 O of the surface; 3 of its Cl are each bonded to 1 Zr of the surface.", "closest_bonds": ["adsorbate Si (which had bonds to 3 Cl and 1 Si) to surface O (which had bonds to 2 Zr), 1.68 Å", "adsorbate Cl (which had bonds to 1 Si) to surface Zr (which had bonds to 6 O), 2.70 Å"], "energy_from_the_same_zero_eV": -2.05}], "structure": {"about": "In Å, from the slab's nearest atom, with z along the outward normal.", "cell_ang": [[11.97, 0.0, 0.0], [-4.981, 11.115, 0.0], [0.0, 0.0, 30.0]], "adsorbate": ["Si -2.88 -0.65 2.11", "Cl -1.30 1.85 1.63", "Si -0.61 -0.42 1.46", "Cl 0.72 -0.30 3.00", "Cl -0.45 -2.66 1.20", "Cl -3.77 -2.48 1.87", "Cl -3.01 -0.18 4.09", "Cl -4.37 0.63 1.23"], "nearest_atoms_of_the_slab": ["O 0.00 0.00 0.00", "Zr -1.55 1.29 -1.03", "O -2.58 -0.73 -0.71", "Zr -4.57 -0.31 -1.47", "O -0.08 -2.19 -1.67", "Zr -2.07 -2.79 -1.25", "O -2.63 3.15 -0.69", "O -0.83 -4.56 -1.12", "O -0.16 2.82 -1.09", "O -5.75 1.52 -1.44", "O -3.28 -4.39 -0.61", "O -6.26 -3.43 -0.13", "O -6.50 -0.83 -1.02", "Zr 1.07 -4.01 -1.59", "Zr 1.22 -0.62 -1.70", "O -3.33 1.26 -2.23", "Zr -4.53 3.19 -1.60", "O -5.61 3.98 -0.15"]}}, "orbital_levels_from_the_vacuum_eV": {"about": "A thin slab's edges differ from a thick crystal's, and may be those of either face. An empty level within 1.2 eV of the vacuum is left out.", "r²SCAN+rVV10": {"clean_slab_over_the_whole_zone": {"highest_filled": -6.85, "lowest_empty": -2.74}, "free_adsorbate": {"highest_filled": -7.79, "lowest_empty": -1.72}, "with_the_adsorbate_on_the_mesh": {"highest_filled": -7.37, "lowest_empty": -3.39, "shares_of_those_on_the_adsorbate": [0.79, 0.01]}}, "HSE06": {"clean_slab_over_the_whole_zone": {"highest_filled": -7.54, "lowest_empty": -2.34}, "free_adsorbate": {"highest_filled": -8.34, "lowest_empty": -1.53}, "with_the_adsorbate_on_the_mesh": {"highest_filled": -7.87, "lowest_empty": -3.01, "shares_of_those_on_the_adsorbate": [0.85, 0.01]}}}, "runs_below": "They are those on the slab with its adsorbate, and any that ran out of memory. The references' had like inputs, and are left out with their warnings. The first steps were stopped after six on purpose, which the DFT code can call a failure.", "run_times": ["relaxations with a learned potential, and not DFT (116 atoms): 44 s on one shared H100.", "search for poses with the learned potential PET-MAD-S 1.6.0 and D3 (116 atoms): 1,504 s on 16 vCPUs (AMD EPYC).", "r²SCAN+rVV10 first steps from several poses in the DFT code, 5 runs (116 atoms): 241 to 727 s each on 8 vCPUs (AMD EPYC, Intel Xeon).", "r²SCAN+rVV10 relaxation, 7 runs (116 atoms): 73 to 492 s each on 8 vCPUs (AMD EPYC).", "r²SCAN+rVV10 single point, 3 runs (116 atoms): 155 to 270 s each on 8 vCPUs (AMD EPYC).", "rev-vdW-DF2 and RPBE single points, 2 runs (116 atoms): 51 to 63 s each on 8 vCPUs (AMD EPYC, Intel Xeon).", "HSE06 single point (116 atoms): 966 s on 8 vCPUs (AMD EPYC 9755).", "run in the DFT code that needed more memory: 931 s on 8 vCPUs (Intel Xeon).", "ωB97M-V single point (116 atoms): 1,612 s on 16 vCPUs (AMD EPYC 9755).", "HSE06 single point (116 atoms): 15 s on one H200.", "ωB97M-V single point (116 atoms): 29 s on one H200."]}